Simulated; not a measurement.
{"formula": "K2YBiTe4", "space_group": "P2/m", "property": "effective masses", "method": {"name": "r²SCAN+rVV10 without spin–orbit coupling or phonons, as the bare bands' conductivity masses, averaged over each edge's carriers at 300 K", "program": "The DFT code and BoltzTraP2 26.3.1", "known_error": "Without spin–orbit coupling, masses in compounds of Tl, Pb, Bi, Po or At can be far off, and in our tests on two lead chalcogenides were about four times the measured ones or more."}, "notes": ["A carrier's mass is the harmonic mean over directions.", "The distance to the next band is the least at one k-point, among the states within 0.1 eV of the edge.", "Spin–orbit coupling on its heavy atoms can change the masses markedly.", "Coordinates of k are in the reciprocal axes of the conventional cell.", "The remaining notes are on the crystal's structure and ground state.", "Without spin–orbit coupling, the gap in r²SCAN+rVV10 of a compound of Pb, Bi or Po can be far wider than the real one, as it is in PbTe and Bi₂Te₃.", "With spin–orbit coupling a gap in r²SCAN+rVV10 is usually too narrow, so it needn't be nearer the real one than the gap without."], "caution": "Some of these results are doubtful; see the notes after them.", "structure": {"cell": {"a": 7.836, "b": 4.496, "c": 8.513, "beta": 107.65}, "sites": [["K", "1a", 0, 0, 0], ["K", "1e", 0.5, 0.5, 0], ["Y", "1f", 0, 0.5, 0.5], ["Bi", "1g", 0.5, 0, 0.5], ["Te", "2m", 0.2335, 0, 0.7118], ["Te", "2n", 0.2576, 0.5, 0.286]], "relaxed_in": "r²SCAN+rVV10", "starting_structure": "a calculated one from the Alexandria database"}, "values": {"electron_mass_mₑ": 0.29, "electron_masses_by_direction_mₑ": {"along b": 0.16, "at 4° from a": 0.33, "at 4° from the normal to the ab plane": 0.81}, "electron_density_of_states_mass_mₑ": 0.48, "effective_density_of_conduction_states_at_300_K_per_cm3": 8.4e+18, "conduction_bottom_at": "zone-boundary point k = (0.5, 0, 0)", "distance_to_the_next_conduction_band_eV": 0.4, "hole_mass_mₑ": 0.92, "hole_masses_by_direction_mₑ": {"along b": 0.38, "at 6° from a": 2.3, "at 6° from the normal to the ab plane": 4.7}, "hole_density_of_states_mass_mₑ": 1.8, "effective_density_of_valence_states_at_300_K_per_cm3": 6.2e+19, "valence_top_at": "Γ", "distance_to_the_next_valence_band_eV": 0.0}, "ground_state": {"method": "r²SCAN+rVV10", "program": "dft", "energy_above_hull_meV_per_atom": 4, "magnetic_order": "none"}, "notes_on_the_results": {"notes": ["HSE06 puts the conduction bottom at zone-boundary point k = (0, 0, 0.5), so the electrons' masses may differ from these.", "HSE06 puts the valence top at zone-boundary point k = (0, 0.5, 0), so the holes' masses may differ from these."]}, "run_times": {"this_property": ["r²SCAN+rVV10 single point with band energies, 6 runs (8 atoms, 32 k-points): from 10 s (bands at 69 k-points) to 19 s (bands at 320 k-points) on 16 vCPUs (Intel Xeon), summing to 86 s.", "BoltzTraP2, band interpolation and Boltzmann transport (8 atoms, 7 bands, 634 irreducible k-points): 35 s on 4 vCPUs (AMD EPYC).", "Together these used 25 vCPU-minutes."]}}